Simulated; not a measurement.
{"series": "H going under ScSi(010)", "what_changes": "the coverage", "about": "These values are gathered from the members' own records, and the series may have further members that aren't given here. A pair of members is compared in the methods that have both. The methods disagree on it if two put it in opposite orders, each by more than any stated margin, and it's otherwise too close to tell if one is within that margin. Signs are counted likewise. A percentage is null where the mean size is within the margin. Agreement between methods doesn't show that they're right.", "quantities": [{"quantity": "the shallow state's energy over that on the face, in eV", "methods_and_checks": ["Plane-wave PAW DFT in VASP 6.6.1, with its usual datasets at 450 eV. rev-vdW-DF2 made the structures, from the proposals of the learned potential PET-MAD. RPBE, BEEF-vdW and r²SCAN+rVV10 are single points on those, with all lengths scaled to each one's own lattice. The face is an ideal one, in a small cell with no other defect, and energies are electronic unless they say otherwise. The shallow zone is the first 2 to 3 Å under the face, and the deep one the next as many. The values are for one atom going under, while any others stay on the face. Our check against measurements, mostly quoted ones, had only lone atoms in pure metals, with no halogen and only two on a lattice site. It added the interstitials' zero-point energies. For the deepest H's energy against the enthalpy of solution in the bulk, in 14 cases (H), rev-vdW-DF2 was off by a mean 0.11 eV (24% of their mean size), and by 21% in the changes between them, which met our mark. The first figure is 42% in RPBE, 52% in BEEF-vdW and 23% in r²SCAN+rVV10. For the face's state against the deepest, beside the enthalpy of segregation, in 15 cases (C, S, Si and H), rev-vdW-DF2 was off by a mean 0.29 eV (23% of their mean size), and by 56% in the changes between them, which missed our mark. The first figure is 25% in RPBE, 25% in BEEF-vdW and 30% in r²SCAN+rVV10. Those on a lattice site were off by 0.70 eV (50%) and 0.75 eV (79%), against measurements that we had marked beforehand as weak. For the barriers against measured ones, most of which are of diffusion in the bulk and were set beside the inner hop's, in 15 cases (C, H, N and O), rev-vdW-DF2 was off by a mean 0.24 eV (18% of their mean size), and by 34% in the changes between them, which missed our mark. The first figure is 17% in RPBE, 19% in BEEF-vdW and 19% in r²SCAN+rVV10."], "members": [{"member": "1.7 on each nm²", "note": "The top before the deep state may be a magnet, as its test with spin gave no usable energy.", "rev-vdW-DF2": 0.74, "RPBE": 0.85, "BEEF-vdW": 0.86, "r²SCAN+rVV10": 0.85}, {"member": "10.3 on each nm²", "rev-vdW-DF2": 0.57, "RPBE": 0.59, "BEEF-vdW": 0.62, "r²SCAN+rVV10": 0.65}], "agreement": {"margin": 0.05, "all methods": {"on_each_member's_sign": {"agree": 2, "disagree": 0}, "on_each_pair's_order": {"agree": 1, "disagree": 0}}, "RPBE against rev-vdW-DF2": {"on_each_member's_sign": {"agree": 2, "disagree": 0}, "on_each_pair's_order": {"agree": 1, "disagree": 0}, "mean_difference": 0.065, "mean_absolute_difference_as_percent_of_the_mean_size": 9.9, "mean_absolute_difference_in_changes_between_members_as_percent_of_their_mean_size": 52.9}, "BEEF-vdW against rev-vdW-DF2": {"on_each_member's_sign": {"agree": 2, "disagree": 0}, "on_each_pair's_order": {"agree": 1, "disagree": 0}, "mean_difference": 0.085, "mean_absolute_difference_as_percent_of_the_mean_size": 13.0, "mean_absolute_difference_in_changes_between_members_as_percent_of_their_mean_size": 41.2}, "r²SCAN+rVV10 against rev-vdW-DF2": {"on_each_member's_sign": {"agree": 2, "disagree": 0}, "on_each_pair's_order": {"agree": 1, "disagree": 0}, "mean_difference": 0.095, "mean_absolute_difference_as_percent_of_the_mean_size": 14.5, "mean_absolute_difference_in_changes_between_members_as_percent_of_their_mean_size": 17.6}}}, {"quantity": "the deep state's energy over that on the face, in eV", "methods_and_checks": ["Plane-wave PAW DFT in VASP 6.6.1, with its usual datasets at 450 eV. rev-vdW-DF2 made the structures, from the proposals of the learned potential PET-MAD. RPBE, BEEF-vdW and r²SCAN+rVV10 are single points on those, with all lengths scaled to each one's own lattice. The face is an ideal one, in a small cell with no other defect, and energies are electronic unless they say otherwise. The shallow zone is the first 2 to 3 Å under the face, and the deep one the next as many. The values are for one atom going under, while any others stay on the face. Our check against measurements, mostly quoted ones, had only lone atoms in pure metals, with no halogen and only two on a lattice site. It added the interstitials' zero-point energies. For the deepest H's energy against the enthalpy of solution in the bulk, in 14 cases (H), rev-vdW-DF2 was off by a mean 0.11 eV (24% of their mean size), and by 21% in the changes between them, which met our mark. The first figure is 42% in RPBE, 52% in BEEF-vdW and 23% in r²SCAN+rVV10. For the face's state against the deepest, beside the enthalpy of segregation, in 15 cases (C, S, Si and H), rev-vdW-DF2 was off by a mean 0.29 eV (23% of their mean size), and by 56% in the changes between them, which missed our mark. The first figure is 25% in RPBE, 25% in BEEF-vdW and 30% in r²SCAN+rVV10. Those on a lattice site were off by 0.70 eV (50%) and 0.75 eV (79%), against measurements that we had marked beforehand as weak. For the barriers against measured ones, most of which are of diffusion in the bulk and were set beside the inner hop's, in 15 cases (C, H, N and O), rev-vdW-DF2 was off by a mean 0.24 eV (18% of their mean size), and by 34% in the changes between them, which missed our mark. The first figure is 17% in RPBE, 19% in BEEF-vdW and 19% in r²SCAN+rVV10."], "members": [{"member": "1.7 on each nm²", "note": "The top before the deep state may be a magnet, as its test with spin gave no usable energy.", "rev-vdW-DF2": 0.12, "RPBE": 0.24, "BEEF-vdW": 0.22, "r²SCAN+rVV10": 0.17}, {"member": "10.3 on each nm²", "rev-vdW-DF2": -0.1, "RPBE": -0.08, "BEEF-vdW": -0.07, "r²SCAN+rVV10": -0.1}], "agreement": {"margin": 0.05, "all methods": {"on_each_member's_sign": {"agree": 2, "disagree": 0}, "on_each_pair's_order": {"agree": 1, "disagree": 0}}, "RPBE against rev-vdW-DF2": {"on_each_member's_sign": {"agree": 2, "disagree": 0}, "on_each_pair's_order": {"agree": 1, "disagree": 0}, "mean_difference": 0.07, "mean_absolute_difference_as_percent_of_the_mean_size": 63.6, "mean_absolute_difference_in_changes_between_members_as_percent_of_their_mean_size": 45.5}, "BEEF-vdW against rev-vdW-DF2": {"on_each_member's_sign": {"agree": 2, "disagree": 0}, "on_each_pair's_order": {"agree": 1, "disagree": 0}, "mean_difference": 0.065, "mean_absolute_difference_as_percent_of_the_mean_size": 59.1, "mean_absolute_difference_in_changes_between_members_as_percent_of_their_mean_size": 31.8}, "r²SCAN+rVV10 against rev-vdW-DF2": {"on_each_member's_sign": {"agree": 2, "disagree": 0}, "on_each_pair's_order": {"agree": 1, "disagree": 0}, "mean_difference": 0.025, "mean_absolute_difference_as_percent_of_the_mean_size": 22.7, "mean_absolute_difference_in_changes_between_members_as_percent_of_their_mean_size": 22.7}}}, {"quantity": "the barrier from the face to the shallow state, in eV", "methods_and_checks": ["Plane-wave PAW DFT in VASP 6.6.1, with its usual datasets at 450 eV. rev-vdW-DF2 made the structures, from the proposals of the learned potential PET-MAD. RPBE, BEEF-vdW and r²SCAN+rVV10 are single points on those, with all lengths scaled to each one's own lattice. The face is an ideal one, in a small cell with no other defect, and energies are electronic unless they say otherwise. The shallow zone is the first 2 to 3 Å under the face, and the deep one the next as many. The values are for one atom going under, while any others stay on the face. Our check against measurements, mostly quoted ones, had only lone atoms in pure metals, with no halogen and only two on a lattice site. It added the interstitials' zero-point energies. For the deepest H's energy against the enthalpy of solution in the bulk, in 14 cases (H), rev-vdW-DF2 was off by a mean 0.11 eV (24% of their mean size), and by 21% in the changes between them, which met our mark. The first figure is 42% in RPBE, 52% in BEEF-vdW and 23% in r²SCAN+rVV10. For the face's state against the deepest, beside the enthalpy of segregation, in 15 cases (C, S, Si and H), rev-vdW-DF2 was off by a mean 0.29 eV (23% of their mean size), and by 56% in the changes between them, which missed our mark. The first figure is 25% in RPBE, 25% in BEEF-vdW and 30% in r²SCAN+rVV10. Those on a lattice site were off by 0.70 eV (50%) and 0.75 eV (79%), against measurements that we had marked beforehand as weak. For the barriers against measured ones, most of which are of diffusion in the bulk and were set beside the inner hop's, in 15 cases (C, H, N and O), rev-vdW-DF2 was off by a mean 0.24 eV (18% of their mean size), and by 34% in the changes between them, which missed our mark. The first figure is 17% in RPBE, 19% in BEEF-vdW and 19% in r²SCAN+rVV10."], "members": [{"member": "1.7 on each nm²", "note": "The top before the deep state may be a magnet, as its test with spin gave no usable energy.", "rev-vdW-DF2": 1.35, "RPBE": 1.42, "BEEF-vdW": 1.47, "r²SCAN+rVV10": 1.49}, {"member": "10.3 on each nm²", "rev-vdW-DF2": 1.0, "RPBE": 0.99, "BEEF-vdW": 1.03, "r²SCAN+rVV10": 1.09}], "agreement": {"margin": 0.05, "all methods": {"on_each_member's_sign": {"agree": 2, "disagree": 0}, "on_each_pair's_order": {"agree": 1, "disagree": 0}}, "RPBE against rev-vdW-DF2": {"on_each_member's_sign": {"agree": 2, "disagree": 0}, "on_each_pair's_order": {"agree": 1, "disagree": 0}, "mean_difference": 0.03, "mean_absolute_difference_as_percent_of_the_mean_size": 3.4, "mean_absolute_difference_in_changes_between_members_as_percent_of_their_mean_size": 22.9}, "BEEF-vdW against rev-vdW-DF2": {"on_each_member's_sign": {"agree": 2, "disagree": 0}, "on_each_pair's_order": {"agree": 1, "disagree": 0}, "mean_difference": 0.075, "mean_absolute_difference_as_percent_of_the_mean_size": 6.4, "mean_absolute_difference_in_changes_between_members_as_percent_of_their_mean_size": 25.7}, "r²SCAN+rVV10 against rev-vdW-DF2": {"on_each_member's_sign": {"agree": 2, "disagree": 0}, "on_each_pair's_order": {"agree": 1, "disagree": 0}, "mean_difference": 0.115, "mean_absolute_difference_as_percent_of_the_mean_size": 9.8, "mean_absolute_difference_in_changes_between_members_as_percent_of_their_mean_size": 14.3}}}]}